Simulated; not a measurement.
{"formula": "La2Rh3AuGa4", "space_group": "P-4m2", "property": "Mössbauer parameters", "of": {"nucleus": "197Au"}, "method": {"name": "r²SCAN", "program": "dft", "known_error": "Those of linear gold(I) were 11 to 38% too small, and those of square-planar gold(III) up to 1.9 mm/s off, most of all where the measured one is near zero."}, "notes": ["Spin–orbit coupling is left out, which can move the gradients at and beside Au. In our tests it moved some heavy elements' by next to nothing, and Bi's in Bi₂Se₃ by over half.", "The line was fitted to shifts from −1.47 to +2.45 mm/s, so one outside that range may be further off."], "values": {"sites": {"Au": {"isomer_shift_mm_per_s": null, "quadrupole_splitting_mm_per_s": 1.32, "Vzz_1e21_V_per_m2": 12.5, "asymmetry": 0, "Vzz_axis": "along c"}}}, "structure": {"cell": {"a": 4.315, "c": 10.351}, "sites": [["La", "2g", 0, 0.5, 0.2526], ["Rh", "1a", 0, 0, 0], ["Rh", "2g", 0, 0.5, 0.6257], ["Au", "1b", 0.5, 0.5, 0], ["Ga", "1c", 0.5, 0.5, 0.5], ["Ga", "1d", 0, 0, 0.5], ["Ga", "2g", 0, 0.5, 0.8669]], "relaxed_in": "r²SCAN", "starting_structure": "a calculated one from the Alexandria database"}, "ground_state": {"method": "r²SCAN", "program": "dft", "energy_above_hull_meV_per_atom": 62, "magnetic_order": "none"}, "notes_on_the_results": {"notes": ["The parameters are for atoms at rest. Velocities are for the γ ray of 77.3 keV. The splitting has the sign of eQVzz, for the ground level's tabulated quadrupole moment Q of +547 mb (Stone, IAEA, INDC(NDS)-0833, 2021).", "At Au the isomer shift comes out as +3.49 mm/s.", "By Löwdin's projections in the DFT code, Au's d orbitals hold 9.53 electrons, and dxy + dx²−y² − (dxz + dyz)/2 − dz² is −0.01, with z along the axis of Vzz. These counts move charge from anions to cations, so they compare only between sites with like neighbours, and to about 0.03 electron. A positive imbalance makes Vzz more positive, but uneven p orbitals, which aren't counted, often outweigh it.", "The isomer shift is against a source in Pt, from the density at the nucleus by a straight line that is fitted to the measured shifts of 12 sites. It misses those by nearly a fifth of their range, so the shift isn't given as a value."]}, "run_times": {"this_property": ["r²SCAN single point with electric field gradients (10 atoms, 2,000 k-points): 1.9 min on 4 vCPUs (Intel Xeon).", "r²SCAN single point with electric field gradients on a coarser k-mesh as a check (10 atoms, 968 k-points): 53 s on 4 vCPUs (Intel Xeon).", "r²SCAN single point (10 atoms, 432 k-points): 54 s on 4 vCPUs (AMD EPYC).", "Together these used 15 vCPU-minutes."]}}